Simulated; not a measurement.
{"formula": "Zn3Al5", "space_group": "P4/mmm", "property": "plasma frequency and Fermi velocity", "method": {"name": "r²SCAN", "program": "The DFT code and BoltzTraP2 26.3.1", "known_error": "In our tests on 28 metals, its plasma frequencies missed the measured ones by 13% in the median and were mostly too high, most of all in the magnets Fe and FeSn, at 1.7 and 2.6 times the measured."}, "notes": ["BoltzTraP2 interpolated the bands from 2686 irreducible k-points. The sums over the Fermi surface are at 300 K, without spin–orbit coupling. The plasma frequency is Drude's, unscreened. All electrons are taken to have one mean free path λ, which isn't calculated. Correlations that make electrons heavier are left out."], "values": {"plasma_frequency_eV": 10.11, "rms_fermi_velocity_1e5_m_per_s": 13.6, "resistivity_times_mean_free_path_1e-16_ohm_m2": 6.97, "lowest_plasma_frequency_eV": 8.87, "highest_plasma_frequency_eV": 10.68, "resistivity_times_mean_free_path_along_best_axis_1e-16_ohm_m2": 6.41, "resistivity_times_mean_free_path_along_worst_axis_1e-16_ohm_m2": 8.44}, "structure": {"cell": {"a": 2.812, "c": 15.545}, "sites": [["Zn", "1a", 0, 0, 0], ["Zn", "2h", 0.5, 0.5, 0.1183], ["Al", "1b", 0, 0, 0.5], ["Al", "2g", 0, 0, 0.242], ["Al", "2h", 0.5, 0.5, 0.3721]], "relaxed_in": "r²SCAN", "starting_structure": "a calculated one from the Alexandria database"}, "ground_state": {"method": "r²SCAN", "program": "dft", "energy_above_hull_meV_per_atom": 17, "magnetic_order": "none"}, "notes_on_the_results": {"notes": ["The plasma frequency is 10.68 eV in the ab plane and 8.87 along c, with a root mean square of 10.11. On their own k-mesh, these sums have 0.32 states per eV and atom at the Fermi level.", "The resistivity times λ is 6.41 × 10⁻¹⁶ Ω m² in the ab plane and 8.44 along c, with a harmonic mean of 6.97."]}, "run_times": {"this_property": ["r²SCAN single point with band energies, 2 runs (8 atoms, 392 k-points): 7 s (bands at 77 k-points) and 8 s (bands at 180 k-points) on 4 vCPUs (AMD EPYC).", "r²SCAN single point with band energies, 8 runs (8 atoms, 392 k-points): from 9 s (bands at 429 k-points) to 16 s (bands at 1,343 k-points) on 16 vCPUs (AMD EPYC), summing to 92 s.", "BoltzTraP2, band interpolation and Boltzmann transport, 5 runs (8 atoms): from 15 s (7 bands, 77 irreducible k-points) to 80 s (8 bands, 2,686 irreducible k-points) on 4 vCPUs (AMD EPYC), summing to 2.6 min.", "Together these used 36 vCPU-minutes."]}}